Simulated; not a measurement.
{"formula": "Mn2Co2NiRhGa2", "space_group": "P-4m2", "property": "electric field gradients and quadrupole couplings", "method": {"name": "r²SCAN", "program": "our DFT code", "known_error": "In our tests on 74 crystals, none a known magnet or with a U, 83 quadrupole couplings lay typically 10% from the measured ones, but small ones can be far off, and in four salts with nearly degenerate d orbitals Fe's Mössbauer splittings were mostly 1.6 to 3 times too large."}, "notes": ["The gradients are for atoms at rest. Vzz is the tensor's principal value of largest size. A coupling is the size of eQVzz/h, for the isotope's tabulated quadrupole moment Q (Stone, IAEA, INDC(NDS)-0833, 2021). A site's number counts its element's sites in the structure's order.", "The gradient at Ni is less sure than the known error says. In our repeats of gradients over 0.3 × 10²¹ V/m² that passed our other checks, our DFT code's and VASP's sizes differed by over a quarter at 17 of 48 sites of Ni and 12 of 44 of Ir, against 4% of all others.", "The gradients are those of the magnetic state, whose order, uneven filling of the orbitals or slight distortion can give a site a gradient or an asymmetry that the structure's symmetry forbids. Where it makes a site's atoms differ, the largest is given. An NQR line leaves out the hyperfine field of that order, which would split it.", "The remaining notes are on the crystal's structure and ground state.", "r²SCAN puts the magnetic metals Cr, Fe and Co too low in energy beside many of their compounds, so one that has been made can seem unstable, most of all where that element is among its competing phases.", "r²SCAN can give a metal moments that are too large, or that the real one lacks, and can choose the wrong order."], "caution": "Some of these results are doubtful; see the notes after them.", "values": {"sites": {"Mn": {"Vzz_1e21_V_per_m2": 1.22, "asymmetry": 0.97, "isotope": "55Mn", "quadrupole_coupling_size_MHz": 9.72, "highest_NQR_line_MHz": 2.58}, "Co1": {"Vzz_1e21_V_per_m2": -2.1, "asymmetry": 0.0, "isotope": "59Co", "quadrupole_coupling_size_MHz": 21.3, "highest_NQR_line_MHz": 4.56}, "Co2": {"Vzz_1e21_V_per_m2": 2.46, "asymmetry": 0.0, "isotope": "59Co", "quadrupole_coupling_size_MHz": 25.0, "highest_NQR_line_MHz": 5.36}, "Ni": {"Vzz_1e21_V_per_m2": 0.12, "asymmetry": 0.0, "isotope": "61Ni", "quadrupole_coupling_size_MHz": 0.482, "highest_NQR_line_MHz": 0.241}, "Rh": {"Vzz_1e21_V_per_m2": -0.31, "asymmetry": 0.0}, "Ga": {"Vzz_1e21_V_per_m2": 1.85, "asymmetry": 0.77, "Vzz_axis": "at right angles to c", "isotope": "69Ga", "quadrupole_coupling_size_MHz": 7.64, "highest_NQR_line_MHz": 4.18}}}, "structure": {"cell": {"a": 4.105, "c": 5.828}, "sites": [["Mn", "2g", 0, 0.5, 0.2428], ["Co", "1a", 0, 0, 0], ["Co", "1c", 0.5, 0.5, 0.5], ["Ni", "1b", 0.5, 0.5, 0], ["Rh", "1d", 0, 0, 0.5], ["Ga", "2g", 0, 0.5, 0.7564]], "relaxed_in": "r²SCAN", "starting_structure": "a calculated one from the Open Quantum Materials Database"}, "ground_state": {"method": "r²SCAN", "program": "our DFT code", "energy_above_hull_meV_per_atom": 25, "magnetic_order": "ferromagnetic"}, "notes_on_the_results": {"notes": ["By Löwdin's projections, Ga's p orbital along the axis of Vzz holds 0.93 electrons, and the two across it 0.94 each on average. These counts move charge from anions to cations, so they compare only between sites with like neighbours, and to about 0.03 electron. In our tests an imbalance of under 0.2 electron followed the gradient poorly.", "At Mn, Co1, Co2, Ni and Rh, a coarser mesh of k-points may change the gradient by up to a quarter, or by 0.04 × 10²¹ V/m² where it is small.", "Where the asymmetry is near 1, Vzz's sign and axis say little."]}, "run_times": {"this_property": ["Our DFT code, r²SCAN single point with electric field gradients, 2 runs (8 atoms, spin-polarised): 63 s (1,936 k-points) and 1.7 min (3,920 k-points) on 16 vCPUs (AMD EPYC).", "Our DFT code, r²SCAN single point (8 atoms, 864 k-points, spin-polarised): 2.7 min on 4 vCPUs (AMD EPYC).", "Together these used 55 vCPU-minutes."]}}